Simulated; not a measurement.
{"formula": "V2O5", "space_group": "Pmmn", "property": "Seebeck coefficient against doping and temperature", "of": {"carriers": "holes"}, "method": {"name": "Boltzmann equation at a constant relaxation time, on HSE06's bands with spin–orbit coupling, as our own script fitted them to its levels and r²SCAN's", "program": "The DFT code and BoltzTraP2 26.3.1", "known_error": "In our only tests with gaps over 1 eV in r²SCAN, on three oxides and TiCoSb, whose gaps reach 2.2 eV, it fell short of all 14 measured coefficients, typically by a third. Our checks add no k-points between the lines that a note describes, so a value can occasionally be off by several times what they show, above all where many bands cross near an edge, as in a supercell."}, "notes": ["Each mass is that of one parabolic band with as many holes and the same conductivity or Seebeck coefficient.", "The values without an axis are for grains of all orientations side by side.", "While one sign of carrier conducts, the coefficient depends on how the relaxation time changes with energy, and not on its length. The second set of values has scattering in proportion to the density of states, which in doped crystals missed measurements by more, nearly always falling short, and sometimes had the wrong sign.", "Doping only moves the Fermi level in the static crystal's bands, which is crude at 10²¹ per cm³. Phonon drag and polarons are left out, and whether the crystal can be so doped or so heated isn't calculated.", "The remaining notes are on the crystal's structure and ground state.", "A real form can lie above another if it is made at high pressure or temperature. DFT can also misrank two forms, as r²SCAN puts rutile above anatase, and hcp Co above bcc.", "In our tests on thirteen oxides of pentavalent V, the gap in r²SCAN was from 13% narrower than the measured one to 30% wider, and more often wider."], "caution": "Some of these results are doubtful; see the notes after them.", "values": {"net_doping_per_cm3": [1e+18, 1e+19, 1e+20, 1e+21], "seebeck_coefficient_microvolt_per_K": {"300 K": [695, 496, 300, 124], "600 K": [785, 587, 389, 200], "900 K": [840, 642, 444, 251]}, "seebeck_coefficient_with_scattering_by_density_of_states_microvolt_per_K": {"300 K": [654, 456, 260, 84], "600 K": [731, 533, 335, 145], "900 K": [783, 585, 387, 196]}, "seebeck_coefficient_by_axis_microvolt_per_K": {"a": {"300 K": [687, 489, 292, 110], "600 K": [770, 572, 374, 186], "900 K": [835, 636, 439, 249]}, "b": {"300 K": [729, 531, 339, 174], "600 K": [824, 625, 427, 230], "900 K": [862, 663, 465, 267]}, "c": {"300 K": [694, 495, 299, 121], "600 K": [783, 585, 388, 199], "900 K": [838, 640, 442, 249]}}, "conductivity_over_relaxation_time_1e18_per_ohm_m_s": {"300 K": [0.011, 0.11, 1.1, 11], "600 K": [0.01, 0.1, 1.0, 9.7], "900 K": [0.009, 0.09, 0.89, 8.6]}, "conductivity_over_relaxation_time_by_axis_1e18_per_ohm_m_s": {"a": {"300 K": [0.007, 0.07, 0.69, 6.3], "600 K": [0.0056, 0.056, 0.56, 5.1], "900 K": [0.0047, 0.047, 0.47, 4.4]}, "b": {"300 K": [0.0024, 0.024, 0.24, 3.0], "600 K": [0.003, 0.03, 0.3, 3.2], "900 K": [0.0031, 0.031, 0.31, 3.1]}, "c": {"300 K": [0.025, 0.25, 2.5, 24], "600 K": [0.022, 0.22, 2.2, 21], "900 K": [0.019, 0.19, 1.9, 18]}}, "fermi_level_below_the_valence_band_top_eV": {"300 K": [-0.15, -0.09, -0.03, 0.06], "600 K": [-0.35, -0.23, -0.11, 0.03], "900 K": [-0.58, -0.4, -0.22, -0.03]}, "conductivity_mass_in_electron_masses": {"300 K": [2.5, 2.5, 2.5, 2.6], "600 K": [2.8, 2.8, 2.8, 2.9], "900 K": [3.1, 3.1, 3.2, 3.3]}, "seebeck_mass_in_electron_masses": {"300 K": [4.8, 4.8, 4.7, 4.7], "600 K": [4.8, 4.8, 4.8, 4.8], "900 K": [4.9, 4.9, 4.9, 4.9]}, "highest_power_factor_over_relaxation_time_1e10_W_per_m_K2_s": {"300 K": 17, "600 K": 39, "900 K": 54}, "doping_at_that_power_factor_per_cm3": {"300 K": 7e+20, "600 K": 1e+21, "900 K": 1e+21}, "seebeck_coefficient_at_that_power_factor_microvolt_per_K": {"300 K": 144, "600 K": 200, "900 K": 251}, "gap_of_these_bands_eV": 3.26}, "structure": {"origin_choice": 2, "cell": {"a": 3.535, "b": 11.564, "c": 4.222}, "sites": [["V", "4e", 0.25, 0.1018, 0.1118], ["O", "2a", 0.25, 0.25, 0.0064], ["O", "4e", 0.25, 0.1032, 0.4852], ["O", "4e", 0.25, 0.5687, 0.9962]], "relaxed_in": "r²SCAN+rVV10", "starting_structure": "a calculated one from the Materials Project"}, "ground_state": {"method": "r²SCAN+rVV10", "program": "dft", "energy_above_hull_meV_per_atom": 13, "magnetic_order": "none"}, "notes_on_the_results": {"notes": ["The bands are r²SCAN's, corrected by a fit to HSE06's own levels at 42 k-points. Near the edges the fit misses a point that is left out of it by about 5 meV, on average.", "The bands have a gap of 3.26 eV, against a gap of 2.06 eV in r²SCAN with spin–orbit coupling.", "Within 0.3 eV of their top, the valence bands have maxima at the zone-boundary point k = (0.5, 0, 0.5) (one valley, shared by 2 bands), at the zone-boundary point k = (0.5, 0.5, 0.5) (one valley, shared by 2 bands, 0.05 eV lower) and at the zone-boundary point k = (0.5, 0, 0.5) (one valley, 0.24 eV lower). Here k is in the reciprocal axes of the conventional cell. Valleys with a barrier of under 15 meV between them count as one. Where two bands cross, the interpolation can make the crossing look like a valley.", "The sums count the calculated bands' states within 1.2 eV of the band edges, with BoltzTraP2's limit on the Fermi function's argument (fd._FD_XMAX) set to 60. For the second set, our script finds the mean squared velocity at each energy in bins of 0.005 meV, on up to eight randomly shifted k-meshes.", "BoltzTraP2 interpolated the bands from 540 k-points that symmetry leaves distinct, and misses further points near the edges by about 1 meV. The crystal's lattice planes lie up to 11.6 Å apart, so each k-point near a band edge was put on a line of 16 across the zone, at right angles to those planes. As a check, the sums were repeated with lines of half as many, and with a Fourier series that is smoother from one line to the next, each time with other random shifts. That changes the given tables of Seebeck coefficients and conductivities by 4% or less, with a coefficient's size taken as at least 86 μV/K and at most 500.", "The highest power factor is sought among the dopings of 10¹⁷ to 10²¹ per cm³ that give the coefficient the carriers' own sign, and leave the Fermi level within 0.5 eV of the gap. At 600 and 900 K it is still rising at one of those limits.", "The remaining notes are on the crystal's structure and ground state.", "The crystal's relaxation began in space group Pnma with 28 atoms in the primitive cell, and ended within 0.03 Å of the higher symmetry of space group Pmmn.", "The crystal lies 13 meV per atom above another structure of this formula, one from our own calculations in space group P4/n."]}, "run_times": {"this_property": ["r²SCAN single point, 2 runs (14 atoms): 6 s (48 k-points) and 12 s (224 k-points) on 4 vCPUs (AMD EPYC).", "r²SCAN single point with band energies (14 atoms, 48 k-points, bands at 97 k-points): 7 s on 16 vCPUs (AMD EPYC).", "r²SCAN single point with band energies, 2 runs (14 atoms, 48 k-points): 8 s (bands at 8 k-points) and 9 s (bands at 31 k-points) on 4 vCPUs (AMD EPYC).", "r²SCAN+SOC single point with band energies, 5 runs (14 atoms, 48 k-points): from 8 s (bands at 12 k-points) to 21 s (bands at 68 k-points) on 16 vCPUs (AMD EPYC), summing to 73 s.", "Gaussian-process model of a hybrid's correction to the bands, 3 runs: 1 to 2 s each on 4 vCPUs (AMD EPYC), summing to 4 s.", "HSE06+SOC single point with band energies, 2 runs (14 atoms, 30 k-points, light settings): 62 s (bands at 12 k-points) and 79 s (bands at 18 k-points) on 16 vCPUs (AMD EPYC).", "r²SCAN+SOC single point with band energies, 4 runs (14 atoms, 48 k-points): from 21 s (bands at 106 k-points) to 51 s (bands at 107 k-points) on 16 vCPUs (Intel Xeon), summing to 1.9 min.", "BoltzTraP2, band interpolation and Boltzmann transport, 3 runs (14 atoms, 10 bands): from 18 s (300 irreducible k-points) to 24 s (540 irreducible k-points) on 4 vCPUs (AMD EPYC), summing to 62 s.", "BoltzTraP2, band interpolation and search for valleys (14 atoms, 10 bands, 119 irreducible k-points): 2 s on 4 vCPUs (AMD EPYC).", "Together these used 97 vCPU-minutes."]}}